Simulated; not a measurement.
{"formula": "Pb4Zr3TiO12", "space_group": "P1", "property": "Seebeck coefficient against doping and temperature", "of": {"carriers": "electrons"}, "method": {"name": "Boltzmann equation at a constant relaxation time, on HSE06's bands with spin–orbit coupling, as our own script fitted them to its levels and r²SCAN's", "program": "The DFT code and BoltzTraP2 26.3.1"}, "notes": ["BoltzTraP2 interpolated the bands from 614 k-points that symmetry leaves distinct, and misses further points near the edges by about 1 meV.", "Each mass is that of one parabolic band with as many electrons and the same conductivity or Seebeck coefficient.", "The values without an axis are for grains of all orientations side by side. In so low a symmetry the axes are the conductivity's principal ones, which are found anew at each doping and temperature.", "While one sign of carrier conducts, the coefficient depends on how the relaxation time changes with energy, and not on its length. The second set of values has scattering in proportion to the density of states, which in doped crystals missed measurements by more, nearly always falling short, and sometimes had the wrong sign.", "The highest power factor is sought among the dopings of 10¹⁷ to 10²¹ per cm³ that give the coefficient the carriers' own sign, and leave the Fermi level within 0.5 eV of the gap.", "Doping only moves the Fermi level in the static crystal's bands, which is crude at 10²¹ per cm³. Phonon drag and polarons are left out, and whether the crystal can be so doped or so heated isn't calculated.", "The remaining notes are on the crystal's structure and ground state.", "In a wide-gap oxide of Ti, V, Nb, Ta, Mo or W, the gap in r²SCAN is typically 0 to 15% below the measured edge of absorption, by our tests.", "With spin–orbit coupling a gap in r²SCAN is usually too narrow, so it needn't be nearer the real one than the gap without."], "caution": "Some of these results are doubtful; see the notes after them.", "structure": {"cell": {"a": 5.81, "b": 5.876, "c": 10.075, "alpha": 73.4, "beta": 90.15, "gamma": 60.12}, "sites": [["Pb", "1a", 0, 0, 0], ["Pb", "1a", 0.2376, 0.5019, 0.7444], ["Pb", "1a", 0.4798, 0.0087, 0.476], ["Pb", "1a", 0.7277, 0.5178, 0.2364], ["Zr", "1a", 0.1369, 0.6946, 0.3721], ["Zr", "1a", 0.6442, 0.6903, 0.8777], ["Zr", "1a", 0.892, 0.1885, 0.6255], ["Ti", "1a", 0.3901, 0.1994, 0.1219], ["O", "1a", 0.0122, 0.8871, 0.5159], ["O", "1a", 0.0321, 0.3847, 0.0228], ["O", "1a", 0.0361, 0.3901, 0.4848], ["O", "1a", 0.2971, 0.8864, 0.7402], ["O", "1a", 0.3059, 0.9024, 0.2602], ["O", "1a", 0.3111, 0.3876, 0.2541], ["O", "1a", 0.5038, 0.9061, 0.0148], ["O", "1a", 0.5144, 0.39, 0.5116], ["O", "1a", 0.5263, 0.3901, -0.0004], ["O", "1a", 0.7748, 0.9036, 0.2382], ["O", "1a", 0.8227, 0.8853, 0.7706], ["O", "1a", 0.82, 0.3858, 0.7708]], "relaxed_in": "r²SCAN", "starting_structure": "a calculated one from the Materials Project"}, "values": {"net_doping_per_cm3": [1e+18, 1e+19, 1e+20, 1e+21], "seebeck_coefficient_microvolt_per_K": {"300 K": [-469, -278, -123, -29], "600 K": [-580, -383, -199, -62], "900 K": [-644, -446, -254, -94]}, "seebeck_coefficient_with_scattering_by_density_of_states_microvolt_per_K": {"300 K": [-382, -197, -74, 46], "600 K": [-498, -303, -130, 28], "900 K": [-563, -366, -177, -6]}, "seebeck_coefficient_by_axis_microvolt_per_K": {"best conducting": {"300 K": [-453, -263, -130, -37], "600 K": [-589, -393, -208, -69], "900 K": [-653, -455, -263, -99]}, "second": {"300 K": [-479, -287, -115, -25], "600 K": [-569, -373, -193, -58], "900 K": [-638, -440, -250, -92]}, "third": {"300 K": [-480, -288, -125, -21], "600 K": [-581, -384, -194, -54], "900 K": [-638, -440, -247, -90]}}, "conductivity_over_relaxation_time_1e18_per_ohm_m_s": {"300 K": [0.063, 0.63, 6.2, 41], "600 K": [0.059, 0.58, 5.6, 35], "900 K": [0.046, 0.45, 4.3, 27]}, "conductivity_over_relaxation_time_by_axis_1e18_per_ohm_m_s": {"best conducting": {"300 K": [0.077, 0.75, 6.9, 54], "600 K": [0.066, 0.66, 6.6, 45], "900 K": [0.054, 0.54, 5.2, 35]}, "second": {"300 K": [0.065, 0.66, 6.6, 41], "600 K": [0.064, 0.63, 5.9, 35], "900 K": [0.048, 0.47, 4.5, 28]}, "third": {"300 K": [0.047, 0.48, 5.0, 28], "600 K": [0.046, 0.46, 4.5, 24], "900 K": [0.035, 0.35, 3.3, 20]}}, "fermi_level_above_the_conduction_band_bottom_eV": {"300 K": [-0.07, 0.0, 0.09, 0.3], "600 K": [-0.2, -0.08, 0.06, 0.27], "900 K": [-0.38, -0.2, -0.01, 0.23]}, "conductivity_mass_in_electron_masses": {"300 K": [0.45, 0.45, 0.46, 0.69], "600 K": [0.48, 0.48, 0.5, 0.82], "900 K": [0.62, 0.62, 0.65, 1.0]}, "seebeck_mass_in_electron_masses": {"300 K": [0.82, 0.85, 1.0, 0.98], "600 K": [0.98, 0.98, 1.0, 1.0], "900 K": [1.1, 1.1, 1.1, 1.1]}, "highest_power_factor_over_relaxation_time_1e10_W_per_m_K2_s": {"300 K": 9.6, "600 K": 24, "900 K": 34}, "doping_at_that_power_factor_per_cm3": {"300 K": 2e+20, "600 K": 2e+20, "900 K": 3e+20}, "seebeck_coefficient_at_that_power_factor_microvolt_per_K": {"300 K": -101, "600 K": -148, "900 K": -170}, "gap_of_these_bands_eV": 3.7}, "ground_state": {"method": "r²SCAN", "program": "dft", "energy_above_hull_meV_per_atom": 35, "magnetic_order": "none"}, "notes_on_the_results": {"notes": ["The bands are r²SCAN's, corrected by a fit to HSE06's own levels at 52 k-points. Near the edges the fit misses a point that is left out of it by about 16 meV, on average.", "The bands have a gap of 3.70 eV, against a gap of 3.07 eV in r²SCAN with spin–orbit coupling.", "Within 0.3 eV of their bottom, the conduction bands have minima at the zone-boundary point k = (0, 0.5, 0) (one valley), at the zone-boundary point k = (0.5, 0.5, 0.5) (one valley, 0.02 eV higher), at the zone-boundary point k = (0.5, 0, −0.5) (one valley, 0.05 eV higher) and at Γ (one valley, 0.25 eV higher). Here k is in the reciprocal axes of the conventional cell. Near the conduction band's bottom the fit misses one of HSE06's own levels by 49 meV, so a valley there may be only the fit's, and the electrons' masses and coefficients may be well off. Valleys with a barrier of under 15 meV between them count as one."], "on_the_method": {"known_error": "In our only tests with gaps over 1 eV in r²SCAN, on three oxides and TiCoSb, whose gaps reach 2.2 eV, it fell short of all 14 measured coefficients, typically by a third."}}, "run_times": {"this_property": ["r²SCAN+SOC single point with band energies, 11 runs (20 atoms, 32 k-points): from 38 s (bands at 10 k-points) to 2.3 min (bands at 60 k-points) on 16 vCPUs (AMD EPYC), summing to 18 min.", "Gaussian-process model of a hybrid's correction to the bands, 4 runs: 7 to 16 s each on 4 vCPUs (AMD EPYC), summing to 48 s.", "HSE06+SOC single point with band energies, 6 runs (20 atoms, 18 k-points, light settings): from 2.5 min (bands at 6 k-points) to 3.5 min (bands at 9 k-points) on 32 vCPUs (AMD EPYC), summing to 18 min.", "BoltzTraP2, band interpolation and Boltzmann transport (20 atoms, 26 bands, 614 irreducible k-points): 16 s on 4 vCPUs (AMD EPYC).", "BoltzTraP2, band interpolation and search for valleys (20 atoms, 26 bands, 614 irreducible k-points): 10 s on 4 vCPUs (AMD EPYC).", "Together these used 14 vCPU-hours."]}}